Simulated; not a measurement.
{"formula": "SrV(BO3)2", "space_group": "P-1", "property": "relaxed structure and formation energy", "method": {"name": "r²SCAN+U (U = 1 eV on V)", "program": "dft", "known_error": "On oxides and halides with a U in our tests, it missed measured formation enthalpies by 0.03 eV per atom and volumes by 1% on average. Its competing phases and elements may have used any of our builds. Put on one zero, their energies agreed within 0.13 meV per atom in nine of ten, but about one magnetic run in fifty ended in another state."}, "notes": ["A learned potential took the relaxation's first steps, and DFT finished it. No distortion of lower symmetry was looked for, except any that an order of spins or orbitals brings, so the crystal may be unstable against one.", "The hull is built from a list of measured and predicted phases of these elements, in the same method. Most of those were relaxed by a learned potential and then loosely by DFT, which in a few left the potential's cell as it was.", "The energies of the metals with a U, and of O₂, F₂ and Cl₂, each have a shift that is fitted to measured formation enthalpies.", "A label such as O1 counts that element's sites, in the structure's order.", "The formation energy is relative to fcc Sr (ferromagnetic in r²SCAN, unlike the real metal; the moments lower that metal by about 8 meV per Sr atom), V's fitted energy, α-rhombohedral B and O₂'s fitted energy.", "Our list of phases has no other structure of this formula, so none was compared.", "Its gap is called direct or indirect in the zone of the magnetic cell, which is twice as large as the crystal's primitive cell and folds its bands.", "In our tests on six oxides and oxyhalides of Ti or V with one d electron, the gap in r²SCAN with a U was 0.1 to 0.7 eV too narrow in three, but about 0.8 too wide in the three whose measured gaps are only 0.1 to 0.2 eV.", "r²SCAN+U can choose the wrong magnetic order, or give one to a crystal that really has none.", "A U can give moments to a compound with one d electron that really has none, as it does the metal SrVO₃, and VO₂, whose ions really pair."], "caution": "Some of these results are doubtful; see the notes after them.", "values": {"formation_energy_eV_per_atom": -2.823, "energy_above_hull_meV_per_atom": 47, "band_gap_eV": 1.27, "gap_is_direct": false, "least_direct_gap_eV": 1.39, "density_g_per_cm3": 3.83, "volume_Å3_per_atom": 11.1, "magnetic_order": "antiferromagnetic", "kind_of_order_is_decided_in_this_method": true, "net_moment_μB_per_formula_unit": 0.0, "dimensions_of_bonding": 3, "is_polar": false, "nearest_neighbours_Å": {"B–O": 1.36, "V–O": 1.88, "Sr–O": 2.55}, "neighbours": {"Sr": "6 O (4 at 2.55 and 2 at 2.57 Å) [SrO₆ octahedron, angles 85 to 95°; 4 more O at 3.21 to 3.22 Å]", "V": "6 O (2 at 1.88, 2 at 1.94 and 2 at 1.98 Å) [VO₆ octahedron]", "B": "3 O (1 at 1.36, 1 at 1.37 and 1 at 1.39 Å)", "O1": "1 B at 1.37 Å, 1 V at 1.94 Å (B–O–V 128°) and 1 Sr at 2.55 Å", "O2": "1 B at 1.39 Å, 1 V at 1.88 Å (B–O–V 134°) and 1 Sr at 2.57 Å", "O3": "1 B at 1.36 Å, 1 V at 1.98 Å (B–O–V 130°) and 1 Sr at 2.55 Å"}, "shortest_distances_of_other_pairs_Å": {"Sr–V": 3.86}, "lowest_mixture_of_other_formulas": [{"formula": "SrB4O7", "space_group": "Pmn2_1", "share_of_atoms": 0.45, "formation_energy_eV_per_atom": -2.909, "structure_is_from": "the Materials Project"}, {"formula": "VBO3", "space_group": "R-3c", "share_of_atoms": 0.25, "formation_energy_eV_per_atom": -2.639, "structure_is_from": "the Materials Project"}, {"formula": "Sr3V2O8", "space_group": "R-3m", "share_of_atoms": 0.163, "formation_energy_eV_per_atom": -3.057, "structure_is_from": "the Materials Project"}, {"formula": "Sr2V2O7", "space_group": "P-1", "share_of_atoms": 0.138, "formation_energy_eV_per_atom": -2.94, "structure_is_from": "the Materials Project"}], "energy_above_that_mixture_meV_per_atom": 47}, "structure": {"cell": {"a": 4.848, "b": 4.849, "c": 6.019, "alpha": 90, "beta": 112.95, "gamma": 118.79}, "sites": [["Sr", "1a", 0, 0, 0], ["V", "1g", 0, 0.5, 0.5], ["B", "2i", 0.4682, 0.2296, 0.6992], ["O", "2i", 0.218, 0.5242, 0.2837], ["O", "2i", 0.2242, 0.3028, 0.6992], ["O", "2i", 0.408, 0.9274, 0.7133]], "relaxed_in": "r²SCAN+U (U = 1 eV on V)", "before_relaxation": {"source": "a calculated one from the Alexandria database", "space_group": "P-1", "cell": {"a": 4.898, "b": 4.901, "c": 6.122, "alpha": 90.06, "beta": 112.87, "gamma": 118.88}, "sites": [["Sr", "1a", 0, 0, 0], ["V", "1g", 0, 0.5, 0.5], ["B", "2i", 0.4686, 0.2305, 0.6989], ["O", "2i", 0.2188, 0.5216, 0.2843], ["O", "2i", 0.2243, 0.3012, 0.7002], ["O", "2i", 0.4118, 0.9302, 0.7132]]}}, "notes_on_the_results": {"notes": ["Through its 6 O, Sr shares corners with 6 V and 6 B. Through its 6 O, V shares corners with 6 Sr and 6 B. Through its 3 O, B shares corners with 3 Sr and 3 V.", "Occupations of the d shells' natural orbitals, out of 1 for each spin, with U = 1 eV on V: V, majority 0.99, 0.35, 0.29, 0.21, 0.20 and minority 0.31, 0.28, 0.16 × 2, 0.10.", "The electrons with a U may settle in several states, and this is the lowest that a search found in this cell."]}, "run_times": {"relaxation_and_ground_state": ["The learned potential PET-OMat, first guess at the structure, which DFT may not use (10 atoms): 9 s on 4 vCPUs (Intel Xeon).", "r²SCAN+U single point, 16 runs: from 7 s (10 atoms, 60 k-points, light settings) to 20 s (10 atoms, 80 k-points, spin-polarised) on 4 vCPUs (AMD EPYC), summing to 3.8 min.", "r²SCAN+U single point (20 atoms, 168 k-points, spin-polarised): 24 s on 16 vCPUs (AMD EPYC).", "r²SCAN+U search for the lowest filling of the orbitals, 2 runs (spin-polarised, light settings): 20 s (20 atoms, 18 k-points) and 31 s (10 atoms, 3×3×3 k-mesh) on 4 vCPUs (AMD EPYC).", "r²SCAN+U relaxation, 3 runs (10 atoms, spin-polarised): from 21 s (336 k-points, 2 steps) to 28 s (168 k-points, 9 steps) on 16 vCPUs (AMD EPYC), summing to 71 s.", "r²SCAN+U single point with band energies, 3 runs (20 atoms, 168 k-points, spin-polarised): from 20 s (bands at 30 k-points) to 41 s (bands at 190 k-points) on 16 vCPUs (AMD EPYC), summing to 98 s.", "Together these used 70 vCPU-minutes."]}}